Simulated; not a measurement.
{"formula": "Sc4CoNi2Cu", "space_group": "R-3m", "property": "orbital make-up of the electronic states", "method": {"name": "r²SCAN, with Löwdin's projections of the states", "program": "our DFT code", "known_error": "In our tests on 61 crystals, our DFT code and VASP agreed within 0.05 eV on a centre and 1 point on a share nine times in ten, but another choice of orbitals often changes a share by 10 to 60% of itself, and typically moves a centre by 0.1 eV, or by 0.3 for an early metal's d and 0.7 for a metal's p."}, "notes": ["Our DFT code projects the states on free atoms' orbitals, made orthogonal by Löwdin's method, and our own script averages over energy, so counts and shares are approximate.", "A shell's centre is the mean energy of the middle 80% of its filled states, over all its element's atoms, and its marks are the means around their 10% and 90% points. Its count includes its share of the bonds, so a formally empty shell has one too.", "Energies are from the Fermi level, and states are counted down to −12 eV, or −17 for Sc 3d. A shell may have gaps between its marks, so its centre is a mean and needn't be a level. Weight in a distant band can pull a mark far out, and the centre too.", "Densities of states are of both spins, and are converged to about 5%, except beside narrow peaks and in dips. Those at the Fermi level are averaged over about 0.1 eV, so beside a steep edge they take in its tail.", "The rest of the states lies in shells that aren't named, such as most elements' outer s, or in no orbital, as between the atoms. Most metals' empty p shells aren't projected on, so their neighbours' counts and shares take in part of that weight.", "The d shell of Sc is wide enough to take in part of the neighbours' states, so its weight in the filled states and at the Fermi level can be too high.", "The remaining notes are on the crystal's structure and ground state.", "r²SCAN puts the magnetic metals Cr, Fe and Co too low in energy beside many of their compounds, so one that has been made can seem unstable, most of all where that element is among its competing phases.", "r²SCAN can give a metal moments that are too large, or that the real one lacks, and can choose the wrong order."], "structure": {"cell": {"a": 4.48, "c": 22.004}, "sites": [["Sc", "6c", 0, 0, 0.1229], ["Sc", "6c", 0, 0, 0.3733], ["Co", "3a", 0, 0, 0], ["Ni", "6c", 0, 0, 0.2508], ["Cu", "3b", 0, 0, 0.5]], "relaxed_in": "r²SCAN", "starting_structure": "a calculated one from the Alexandria database"}, "values": {"filled_shells": {"Sc 3d": {"electrons_per_atom": 2.0, "centre_eV": -2.02, "lower_mark_eV": -3.8, "upper_mark_eV": -0.4}, "Co 3d": {"electrons_per_atom": 7.9, "centre_eV": -2.02, "lower_mark_eV": -3.2, "upper_mark_eV": -1.1}, "Ni 3d": {"electrons_per_atom": 8.8, "centre_eV": -2.19, "lower_mark_eV": -3.0, "upper_mark_eV": -1.4}, "Cu 3d": {"electrons_per_atom": 9.7, "centre_eV": -3.44, "lower_mark_eV": -3.8, "upper_mark_eV": -2.6}}, "states_at_the_fermi_level_per_eV_per_atom": 0.51, "mean_states_per_eV_per_atom_in_ranges_from_the_fermi_level": {"−1.5 to 0 eV": 0.8, "−0.3 to 0 eV": 0.55, "0 to 0.3 eV": 0.54, "0 to 1.5 eV": 0.84}, "shares_at_the_fermi_level_percent": {"Sc 3d": 45, "Ni 3d": 16, "Co 3d": 6, "Cu 3d": 3, "the rest": 30}, "states_at_the_fermi_level_per_eV_per_atom_of_its_element": {"Sc 3d": 0.45, "Co 3d": 0.24, "Ni 3d": 0.33, "Cu 3d": 0.11}}, "ground_state": {"method": "r²SCAN", "program": "our DFT code", "energy_above_hull_meV_per_atom": 12, "magnetic_order": "antiferromagnetic"}, "notes_on_the_results": {"notes": ["Within 1.5 eV of the Fermi level the density of states, per eV and atom and averaged over about 0.1 eV, is highest (1.77) at −1.35 eV. It stays above half of that from −1.53 to −1.23 eV, which reaches beyond those 1.5 eV. Within 1.5 eV of the Fermi level it is lowest (0.30) at +1.45 eV."]}, "run_times": {"this_property": ["Our DFT code, r²SCAN single point with density of states (16 atoms, 9×9×9 k-mesh, 17×17×17 k-mesh for the density of states, spin-polarised): 6.5 min on 16 vCPUs (AMD EPYC)."]}}